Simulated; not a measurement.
{"material": "amorphous Al₅₈Si₄₂ oxynitride with 18% N", "family": "silicate glasses and oxynitrides", "design": {"base": "Al", "second": "Si", "second_percent": 42, "third": null, "third_percent": 0, "fourth": null, "fourth_percent": 0, "nitrogen": 18}, "nominal_atomic_percent": {"Al": 22.58, "N": 10.99, "O": 50.08, "Si": 16.35}, "method": "One cell of this glass, which learned potentials quenched from the melt and DFT then relaxed. One cell's values scatter about the glass's. Springs kept the hot anions from pairing. So fast a quench leaves more disorder than a real glass has, and the composition may really crystallise or unmix. VASP then calculated the cells in r²SCAN+rVV10 at one k-point, without spin. A cell counts as relaxed if no force is over 0.15 eV/Å. A learned potential proposes how the ions follow a strain or a field, and directions in which it slides are pinned. That can leave one cell's modulus a fifth too high. The moduli are Voigt's averages, an upper bound. Neighbours are counted within 1.32 times the cation's usual distance to its three nearest anions, and their means are over the cations. The mean bond length averages each kind of bond's median. The formation energy is from the elements' crystals and molecules, whose runs had their own cutoff and k-meshes, with no correction. The electrons' responses are plain r²SCAN's. The spectrum is of independent electrons on a finer mesh, with the empty bands raised by HSE06's shift. Tauc's line is fitted where α is 30,000 to 200,000 per cm, and no gap is given where it ends well below the cells' lowest transitions. The index is at 633 nm, from ε∞ in a finite field, with that spectrum's dispersion.", "check_against_measurements": {"summary": "Against measurements on dense films and bulk glasses of oxides and oxynitrides, this method's mean error, and its root-mean-square error in a change, were: density 1% low and 5% (45 cases); Young's modulus 18% low and 21% (29 cases); index 1% high and 3% (34 cases); dielectric constant κ 3% low and 37% (76 cases); Tauc gap 13% low and 23% (31 cases, and 1 with no value). Over amorphous materials of all sorts, they were 1% high and 2% for 50 bond lengths, and 1% high and 13% for 53 coordination numbers. No formation energy or thermal conductivity was compared.", "properties": {"density": {"bar": "met", "least_change_taken_as_resolved": "12%"}, "Young's modulus": {"bar": "missed, with an error in a change of 21% (23% among films), against a bar of 11% and 64% for predicting no change", "least_change_taken_as_resolved": "26%"}, "refractive index": {"bar": "missed, with an error in a change of 4.1% among films, against a bar of 3.5% and 19% for predicting no change", "least_change_taken_as_resolved": "7%"}, "dielectric constant κ": {"bar": "missed, with an error in a change of 37% (45% among films), against a bar of 15% and 90% for predicting no change", "least_change_taken_as_resolved": "57%"}, "Tauc gap": {"bar": "missed, with an error in a change of 23%, against a bar of 9% and 39% for predicting no change", "least_change_taken_as_resolved": "26%"}, "mean bond length": {"bar": "missed, with an error in a change of 2.7% among films, against a bar of 2% and 22% for predicting no change", "least_change_taken_as_resolved": "4%"}, "mean coordination number": {"bar": "missed, with an error in a change of 13% (15% among films), against a bar of 10% and 69% for predicting no change", "least_change_taken_as_resolved": "17%"}}}, "atoms_in_the_cell": {"Al": 22, "N": 12, "O": 49, "Si": 17}, "density_g_per_cm3": 2.803, "youngs_modulus_gpa": 113.302, "mean_coordination": 4.077, "mean_bond_length_angstrom": 1.746, "formation_energy_ev_per_atom": -2.643, "bulk_modulus_gpa": 83.765, "shear_modulus_gpa": 44.447, "failures": [], "structure_from_the_learned_potential": {"cubic_cell_side_angstrom": 10.64, "positions_angstrom": {"Al": [[8.169, 5.073, 9.624], [1.313, 2.042, 2.992], [9.833, 3.794, 3.884], [4.668, 7.348, 7.578], [3.876, 9.031, 1.397], [2.8, 4.044, 8.937], [5.006, 1.21, 1.833], [7.718, 6.54, 6.926], [6.189, 1.746, 7.53], [3.245, 7.966, 5.107], [6.876, 9.549, 7.24], [0.132, 0.808, 0.485], [9.195, 0.911, 7.118], [0.046, 5.248, 7.69], [6.328, 2.453, 10.549], [6.027, 10.089, 10.63], [0.479, 2.424, 8.445], [5.403, 4.587, 6.921], [8.225, 8.263, 9.256], [0.804, 6.155, 4.762], [1.209, 9.492, 2.38], [8.123, 5.931, 3.542]], "N": [[2.891, 9.252, 2.986], [6.965, 9.416, 5.279], [3.34, 9.777, 5.539], [8.062, 7.174, 2.157], [8.821, 5.179, 7.597], [9.116, 1.574, 0.8], [6.739, 3.349, 7.022], [5.56, 6.013, 1.017], [6.612, 0.91, 0.989], [4.186, 0.041, 0.388], [5.059, 3.098, 1.226], [3.078, 2.475, 9.908]], "O": [[1.522, 2.35, 6.973], [8.011, 8.168, 7.46], [4.949, 7.573, 5.568], [2.807, 3.699, 4.89], [9.325, 0.25, 5.566], [7.896, 6.732, 9.875], [7.068, 3.775, 9.854], [4.719, 0.541, 3.362], [8.554, 9.693, 1.324], [10.364, 3.284, 2.257], [3.256, 7.505, 0.862], [8.623, 3.818, 5.119], [5.011, 4.98, 5.28], [5.03, 0.956, 6.546], [0.608, 6.793, 8.092], [0.77, 4.818, 6.031], [6.069, 6.185, 7.43], [5.474, 1.51, 9.219], [7.014, 4.673, 2.853], [1.241, 9.257, 7.756], [3.306, 0.198, 8.314], [4.32, 6.917, 9.239], [0.415, 2.408, 10.33], [4.203, 4.801, 2.891], [0.495, 2.798, 4.491], [2.631, 6.265, 4.411], [3.254, 4.885, 10.628], [2.955, 7.432, 6.905], [2.283, 1.126, 4.086], [10.472, 0.662, 8.348], [1.122, 10.277, 10.321], [8.016, 0.653, 3.339], [9.463, 2.659, 7.392], [7.537, 0.567, 7.538], [0.705, 0.533, 2.134], [7.498, 6.711, 5.079], [3.898, 4.395, 7.726], [0.836, 7.69, 5.58], [9.977, 5.608, 3.819], [9.46, 4.47, 0.017], [6.938, 9.458, 9.331], [2.395, 2.899, 1.902], [9.761, 8.986, 9.399], [1.031, 4.159, 8.645], [5.773, 7.597, 3.272], [9.202, 9.021, 3.786], [5.729, 8.705, 1.094], [5.114, 9.154, 7.54], [0.087, 8.276, 1.945]], "Si": [[8.317, 10.172, 4.538], [3.369, 3.325, 0.723], [3.714, 4.946, 4.409], [6.404, 7.335, 1.757], [3.355, 10.594, 4.044], [5.596, 4.624, 2.052], [6.311, 7.938, 4.769], [4.121, 6.399, 0.078], [1.497, 3.291, 5.708], [1.373, 7.791, 7.135], [9.148, 8.466, 2.249], [3.842, 1.002, 9.613], [8.107, 0.601, 1.708], [0.366, 9.834, 8.967], [9.86, 3.102, 0.681], [4.089, 10.362, 6.926], [8.331, 3.732, 6.73]]}}, "structure_relaxed_by_dft": {"cubic_cell_side_angstrom": 10.623, "positions_angstrom": {"Al": [[8.161, 5.07, 9.606], [1.299, 2.04, 2.984], [9.808, 3.775, 3.877], [4.643, 7.336, 7.542], [3.88, 9.012, 1.423], [2.798, 4.04, 8.924], [5.005, 1.206, 1.857], [7.699, 6.535, 6.91], [6.165, 1.746, 7.521], [3.223, 7.973, 5.06], [6.864, 9.535, 7.238], [0.139, 0.792, 0.485], [9.179, 0.911, 7.115], [0.046, 5.244, 7.68], [6.321, 2.449, 10.539], [6.02, 10.088, 10.61], [0.477, 2.425, 8.431], [5.389, 4.582, 6.901], [8.212, 8.257, 9.241], [0.796, 6.146, 4.739], [1.205, 9.457, 2.42], [8.107, 5.921, 3.535]], "N": [[2.89, 9.202, 3.029], [6.948, 9.406, 5.268], [3.302, 9.769, 5.558], [8.06, 7.151, 2.138], [8.799, 5.175, 7.587], [9.114, 1.574, 0.799], [6.721, 3.346, 7.013], [5.551, 5.999, 1.002], [6.609, 0.913, 1.001], [4.177, 0.045, 0.424], [5.049, 3.084, 1.238], [3.089, 2.478, 9.895]], "O": [[1.534, 2.341, 6.969], [8.002, 8.158, 7.448], [4.922, 7.571, 5.537], [2.799, 3.697, 4.869], [9.327, 0.234, 5.572], [7.871, 6.726, 9.858], [7.056, 3.777, 9.854], [4.726, 0.507, 3.375], [8.561, 9.677, 1.322], [10.354, 3.278, 2.257], [3.25, 7.5, 0.865], [8.604, 3.8, 5.113], [5.005, 4.981, 5.262], [4.986, 0.98, 6.551], [0.582, 6.8, 8.063], [0.763, 4.813, 6.018], [6.05, 6.183, 7.402], [5.471, 1.482, 9.221], [7.003, 4.663, 2.848], [1.244, 9.251, 7.724], [3.297, 0.178, 8.334], [4.295, 6.904, 9.207], [0.431, 2.39, 10.301], [4.188, 4.808, 2.873], [0.492, 2.788, 4.488], [2.615, 6.258, 4.389], [3.249, 4.881, 10.61], [2.938, 7.405, 6.875], [2.29, 1.136, 4.07], [10.458, 0.665, 8.334], [1.142, 10.254, 10.299], [8.023, 0.648, 3.342], [9.447, 2.658, 7.391], [7.514, 0.576, 7.51], [0.704, 0.513, 2.141], [7.481, 6.7, 5.067], [3.889, 4.379, 7.703], [0.827, 7.689, 5.545], [9.951, 5.593, 3.819], [9.465, 4.466, 10.619], [6.926, 9.456, 9.306], [2.371, 2.908, 1.898], [9.745, 8.981, 9.375], [1.034, 4.161, 8.63], [5.775, 7.589, 3.247], [9.195, 8.992, 3.781], [5.727, 8.691, 1.074], [5.102, 9.136, 7.522], [0.104, 8.237, 1.946]], "Si": [[8.313, 10.146, 4.539], [3.364, 3.324, 0.732], [3.705, 4.947, 4.393], [6.407, 7.318, 1.733], [3.348, 10.574, 4.067], [5.585, 4.614, 2.043], [6.294, 7.931, 4.751], [4.111, 6.394, 0.072], [1.498, 3.283, 5.7], [1.364, 7.784, 7.102], [9.143, 8.438, 2.24], [3.829, 0.991, 9.626], [8.107, 0.603, 1.708], [0.376, 9.821, 8.943], [9.864, 3.097, 0.671], [4.066, 10.349, 6.932], [8.31, 3.726, 6.725]]}}, "run_times": ["melt and quench on the learned potential PET-MAD-S 1.6 (with VASP's single points, to correct its pressure), 6 runs (100 to 103 atoms): 6,491 to 7,222 s each on 4 vCPUs (AMD EPYC).", "r²SCAN+rVV10 relaxation in VASP, 6 runs (100 to 103 atoms): 167 to 314 s each on 16 vCPUs (AMD EPYC, Intel Xeon).", "r²SCAN response to a field in VASP, 4 runs (100 to 103 atoms): 434 to 927 s each on 16 vCPUs (Intel Xeon).", "r²SCAN+rVV10 force constants in VASP, 4 runs (100 to 103 atoms): 353 to 659 s each on 16 vCPUs (AMD EPYC, Intel Xeon).", "r²SCAN+rVV10 elastic constants in VASP, 6 runs (100 to 103 atoms): 551 to 1,173 s each on 16 vCPUs (AMD EPYC, Intel Xeon).", "HSE06 levels in VASP, 4 runs (100 to 103 atoms): 102 to 161 s each on 16 vCPUs (AMD EPYC, Intel Xeon).", "r²SCAN optical spectrum in VASP, 4 runs (100 to 103 atoms): 355 to 690 s each on 16 vCPUs (AMD EPYC, Intel Xeon)."]}